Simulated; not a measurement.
{"formula": "Sc2MgAu4Al", "space_group": "R-3m", "property": "relaxed structure and formation energy", "method": {"name": "r²SCAN", "program": "our DFT code", "known_error": "On alloys and other crystals with few anions or none in our tests, it missed measured formation enthalpies by 0.05 eV per atom and volumes by 1.5% on average. Its competing phases and elements may have used any of our builds. Put on one zero, their energies agreed within 0.13 meV per atom in nine of ten, but about one magnetic run in fifty ended in another state."}, "notes": ["A learned potential took the relaxation's first steps, and DFT finished it. No distortion of lower symmetry was looked for, except any that an order of spins or orbitals brings, so the crystal may be unstable against one.", "The values with spin–orbit coupling rest on a further run, with no atom moved. All the others leave it out. In our tests on six compounds, our DFT code and VASP differed by 0.01 eV per atom on average in the coupling's effect on the formation energy.", "The hull is built from a list of measured and predicted phases of these elements, in the same method. Most of those were relaxed by a learned potential and then loosely by DFT, which in a few left the potential's cell as it was.", "In our tests the cohesive energies of 22 transition metals missed by 0.4 eV per atom on average, and a compound carries its elements' errors in proportion.", "The states at the Fermi level are averaged over about 0.1 eV.", "A label such as Au1 counts that element's sites, in the structure's order.", "The formation energy is relative to hcp Sc (ferromagnetic in r²SCAN, unlike the real metal; the moments lower that metal by about 40 meV per Sc atom), hcp Mg, fcc Au and fcc Al.", "Our list of phases has no other structure of this formula, so none was compared."], "structure": {"cell": {"a": 4.668, "c": 22.854}, "sites": [["Sc", "6c", 0, 0, 0.2497], ["Mg", "3a", 0, 0, 0], ["Au", "6c", 0, 0, 0.1254], ["Au", "6c", 0, 0, 0.3782], ["Al", "3b", 0, 0, 0.5]], "relaxed_in": "r²SCAN", "before_relaxation": {"source": "a calculated one from the Alexandria database", "space_group": "R-3m", "cell": {"a": 4.701, "c": 23.015}, "sites": [["Sc", "6c", 0, 0, 0.2494], ["Mg", "3a", 0, 0, 0], ["Au", "6c", 0, 0, 0.1256], ["Au", "6c", 0, 0, 0.377], ["Al", "3b", 0, 0, 0.5]]}}, "values": {"formation_energy_eV_per_atom": -0.758, "energy_above_hull_meV_per_atom": 31, "cohesive_energy_eV_per_atom": 4.14, "band_gap_eV": 0.0, "states_at_fermi_level_per_eV_per_atom": 0.43, "unenhanced_sommerfeld_coefficient_mJ_per_K2_per_mol_of_atoms": 1.02, "density_g_per_cm3": 10.73, "volume_Å3_per_atom": 17.97, "magnetic_order": "none", "formation_energy_with_spin_orbit_eV_per_atom": -0.78, "band_gap_with_spin_orbit_eV": 0.0, "states_at_fermi_level_with_spin_orbit_per_eV_per_atom": 0.4, "dimensions_of_bonding": 3, "is_polar": false, "nearest_neighbours_Å": {"Au–Al": 2.78, "Sc–Au": 2.84, "Mg–Au": 2.87}, "neighbours": {"Sc": "8 Au (4 at 2.84, 3 at 2.86 and 1 at 2.94 Å), 3 Al at 3.30 Å and 3 Mg at 3.30 Å", "Mg": "8 Au (2 at 2.87 and 6 at 2.88 Å) and 6 Sc at 3.30 Å", "Au1": "4 Sc (1 at 2.84 and 3 at 2.86 Å), 3 Al at 2.86 Å, 1 Mg at 2.87 Å and 6 Au (3 at 3.26 and 3 at 3.29 Å)", "Au2": "1 Al at 2.78 Å, 4 Sc (3 at 2.84 and 1 at 2.94 Å), 3 Mg at 2.88 Å and 3 Au at 3.26 Å", "Al": "8 Au (2 at 2.78 and 6 at 2.86 Å) and 6 Sc at 3.30 Å"}, "lowest_mixture_of_other_formulas": [{"formula": "ScAu2", "space_group": "I4/mmm", "share_of_atoms": 0.375, "formation_energy_eV_per_atom": -0.874, "structure_is_from": "the Materials Project"}, {"formula": "ScAuAl", "space_group": "P-62c", "share_of_atoms": 0.375, "formation_energy_eV_per_atom": -0.824, "structure_is_from": "the Materials Project"}, {"formula": "MgAu", "space_group": "Pm-3m", "share_of_atoms": 0.25, "formation_energy_eV_per_atom": -0.61, "structure_is_from": "the Materials Project"}], "energy_above_that_mixture_meV_per_atom": 31}, "notes_on_the_results": {"notes": ["No lower state came from starting with parallel or opposed spins."]}, "run_times": {"relaxation_and_ground_state": ["The learned potential PET-MAD, first guess at the structure, which DFT may not use (8 atoms): 14 s on 4 vCPUs (AMD EPYC).", "Our DFT code, r²SCAN single point, 9 runs: from 7 s (8 atoms, 256 k-points, light settings) to 30 s (16 atoms, 128 k-points, spin-polarised, light settings) on 4 vCPUs (AMD EPYC), summing to 2.3 min.", "Our DFT code, r²SCAN single point, 2 runs (16 atoms, 128 k-points, spin-polarised, light settings): 15 to 18 s each on 16 vCPUs (AMD EPYC).", "Our DFT code, r²SCAN relaxation (8 atoms, 256 k-points, 5 steps): 18 s on 4 vCPUs (AMD EPYC).", "Our DFT code, r²SCAN single point with band energies (8 atoms, 338 k-points, bands at 154 k-points): 21 s on 4 vCPUs (AMD EPYC).", "Our DFT code, r²SCAN single point with density of states (8 atoms, 196 k-points, 1,568-point k-mesh for the density of states): 13 s on 4 vCPUs (AMD EPYC).", "Our DFT code, r²SCAN+SOC single point with density of states (8 atoms, 196 k-points, 1,568-point k-mesh for the density of states): 19 s on 16 vCPUs (AMD EPYC).", "Together these used 28 vCPU-minutes."]}}